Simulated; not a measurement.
{"formula": "CeB2C", "space_group": "R-3m", "property": "magnetic ground state among collinear orders", "method": {"name": "r²SCAN", "program": "dft", "known_error": "On compounds of Ce, Yb and the actinides in our tests, it told rightly whether a magnet has a net moment or is an antiferromagnet in 29 of 41, and gave moments to 30 of 43 that have no magnetic order."}, "notes": ["The moments are spins alone, and a site's is that within a sphere whose radius is about 0.4 of its atom's shortest bond.", "A label such as Ce1 counts that element's sites, in the structure's order.", "r²SCAN leaves the 4f electron of trivalent Ce at the Fermi level, which can make an insulator a metal. A partly filled 4f shell has several states in r²SCAN, and a calculation can end in one that is up to 0.1 eV per atom above the lowest.", "r²SCAN can give a metal moments that are too large, or that the real one lacks, and can choose the wrong order.", "The moment on Ce is the spin alone, without the orbital moment, which opposes the spin and is usually larger."], "caution": "Some of these results are doubtful; see the notes after them.", "values": {"magnetic_order": "antiferromagnetic", "kind_of_order_is_decided_in_this_method": true, "net_moment_μB_per_formula_unit": 0.0, "site_moments_μB": {"Ce1": [0.61, -0.61]}, "list_of_orders": [{"order": "the ground state's order (spins opposed in all of the Ce1–Ce1 pairs at 5.37 Å)", "energy_meV_per_magnetic_atom": -8.7}, {"order": "spins opposed in 2/3 of the Ce1–Ce1 pairs at 5.37 Å", "energy_meV_per_magnetic_atom": -6.1}, {"order": "parallel spins", "energy_meV_per_magnetic_atom": 0}, {"order": "spins opposed in 1/3 of the Ce1–Ce1 pairs at 5.37 Å", "energy_meV_per_magnetic_atom": 0.3}]}, "structure": {"cell": {"a": 6.617, "c": 11.304}, "sites": [["Ce", "3a", 0, 0, 0], ["Ce", "6c", 0, 0, 0.3126], ["B", "18g", 0.2754, 0, 0.5], ["C", "9d", 0.5, 0, 0.5]], "relaxed_in": "r²SCAN", "starting_structure": "a measured one from the Crystallography Open Database"}, "ground_state": {"method": "r²SCAN", "program": "dft", "energy_above_hull_meV_per_atom": 0}, "notes_on_the_results": {"notes": ["By their coarse meshes of k-points, the list's energies can be several meV off.", "Learned potentials relaxed some other structures of this formula and put them higher, and DFT didn't calculate them, so one may still be lower.", "Spins are opposed in all of the Ce1–Ce1 pairs at 5.37 Å and in none at 6.62 Å. The spins form alternating (001) layers, 3.8 Å apart.", "This is the lowest state found from five collinear starts. The list's distances and energies, per magnetic atom, are from rougher runs with fewer k-points, on the structure relaxed from parallel spins. With the full k-points, and relaxed only where that promised a gain, this state lies 9.8 meV per magnetic atom below parallel spins. Relaxing this order promised next to no gain, so its structure is the one to which the parallel start relaxed. The list leaves out the state without moments, which lies at +17.6. The atoms that count as magnetic here are 1/3 of the Ce."]}}